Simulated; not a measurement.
{"formula": "HfS2", "space_group": "P2_1/m", "property": "lattice thermal conductivity", "of": {"temperature_K": 300}, "method": {"name": "the phonons' Boltzmann equation with three-phonon, four-phonon and isotope scattering, and wave-like tunnelling between branches, on forces from r²SCAN", "program": "The DFT code, phono3py 4.13 and FourPhonon 1.3, with our own scripts for the force constants", "known_error": "In our test of r²SCAN near 300 K on 44 crystals that are bonded in three dimensions, it lay typically 13% above single crystals' measured values and 50% above polycrystals', and one in ten was off by a factor of 2."}, "notes": ["The conductivity is a mean over directions, for the perfect lattice as it is at 0 K, whether or not that survives to this temperature.", "The force constants were fitted to the forces in 244 randomly displaced supercells, with Born charges found by perturbation theory with r²SCAN.", "The strongest bonds set the cubic forces' share, which says little of a loosely held atom.", "The carriers' medians are weighted by the heat that each mode carries, and that of the free path needn't be the product of the other two. These medians follow whichever modes still carry the heat, so more scattering can raise them.", "Branches are counted from the lowest at each wavevector.", "The phonons' mesh has 1,989 wavevectors, and a listed mode's share of the heat is that of all its equivalent wavevectors together. The modes nearest Γ also stand for the longer waves that the mesh misses, so their shares, and those of the lowest frequencies, depend on the mesh.", "Tunnelling between branches is in the conductivity, and is left out of the shares of the heat and of the medians.", "The grains' walls are taken to scatter every phonon. The values by axis within one grain include tunnelling.", "An element's sites are numbered in the order in which the structure lists them.", "Wavevectors q are in the reciprocal axes of the conventional cell.", "The values leave out spin–orbit coupling.", "The remaining notes are on the crystal's structure and ground state.", "The gap in r²SCAN is typically 20 to 30% too narrow, by our tests."], "values": {"conductivity_W_per_m_K": 9.1, "conductivity_by_axis_W_per_m_K": {"a": 6.0, "b": 10, "c": 11}, "isotopically_pure_conductivity_W_per_m_K": 9.2, "conductivity_in_100_nm_grains_W_per_m_K": 5.2, "conductivity_by_axis_within_one_100_nm_grain_W_per_m_K": {"a": 3.5, "b": 5.9, "c": 6.2}, "frequency_below_which_heat_is_carried_in_100_nm_grains_cm-1": {"50%": 71, "90%": 235}, "percent_of_heat_by_the_lowest_three_branches_in_100_nm_grains": 64, "lattice_thermal_diffusivity_mm2_per_s": 4.9, "isochoric_heat_capacity_MJ_per_m3_K": 1.86, "heat_carriers": {"median_free_path_nm": 60, "median_speed_km_per_s": 2.4, "median_lifetime_ps": 22, "percent_of_heat_capacity_that_carries_half_the_heat": 1.2}, "frequency_below_which_heat_is_carried_cm-1": {"50%": 58, "90%": 112}, "percent_of_heat_by_frequency_cm-1": {"0 to 25": 17, "25 to 50": 26, "50 to 75": 28, "75 to 100": 15, "100 to 125": 7, "125 to 150": 1, "150 to 175": 0, "175 to 200": 0, "200 to 225": 1, "225 to 250": 2, "over 250": 4}, "percent_of_heat_by_branch": {"1": 20, "2": 28, "3": 29, "4": 7, "5": 8, "6": 1, "7 to 18": 7}, "modes_that_carry_the_most_heat": [{"branch": 3, "at": "q = (0, 1/17, 0)", "equivalent_wavevectors": 2, "frequency_cm-1": 22, "speed_km_per_s": 4.3, "lifetime_ps": 220, "percent_of_heat": 2.8}, {"branch": 3, "at": "q = (0, 0, 1/9)", "equivalent_wavevectors": 2, "frequency_cm-1": 31, "speed_km_per_s": 5.2, "lifetime_ps": 110, "percent_of_heat": 2.3}, {"branch": 2, "at": "q = (0, 1/17, 1/9)", "equivalent_wavevectors": 4, "frequency_cm-1": 24, "speed_km_per_s": 3.0, "lifetime_ps": 170, "percent_of_heat": 1.9}, {"branch": 2, "at": "q = (0, 1/17, 0)", "equivalent_wavevectors": 2, "frequency_cm-1": 16, "speed_km_per_s": 3.1, "lifetime_ps": 280, "percent_of_heat": 1.8}, {"branch": 3, "at": "q = (0, 1/17, 1/9)", "equivalent_wavevectors": 4, "frequency_cm-1": 36, "speed_km_per_s": 4.6, "lifetime_ps": 64, "percent_of_heat": 1.7}, {"branch": 2, "at": "q = (1/13, 0, 0)", "equivalent_wavevectors": 2, "frequency_cm-1": 16, "speed_km_per_s": 3.0, "lifetime_ps": 270, "percent_of_heat": 1.6}, {"branch": 1, "at": "q = (1/13, 0, −1/9)", "equivalent_wavevectors": 2, "frequency_cm-1": 15, "speed_km_per_s": 2.2, "lifetime_ps": 350, "percent_of_heat": 1.3}, {"branch": 2, "at": "q = (1/13, 1/17, −1/9)", "equivalent_wavevectors": 4, "frequency_cm-1": 26, "speed_km_per_s": 2.9, "lifetime_ps": 120, "percent_of_heat": 1.2}], "heat_capacity_weighted_anharmonic_linewidth_percent_of_frequency": 1.2, "cubic_forces_at_classical_thermal_displacements_percent_of_harmonic": 15, "four_phonon_percent_of_heat_carrying_phonons_scattering": 6, "tunnelling_percent_of_conductivity": 1}, "structure": {"cell": {"a": 5.064, "b": 3.813, "c": 6.559, "beta": 107.84}, "sites": [["Hf", "2e", 0.1412, 0.25, 0.274], ["S", "2e", 0.7253, 0.25, 0.4321], ["S", "2e", 0.7335, 0.25, 0.9334]], "relaxed_in": "r²SCAN", "starting_structure": "a calculated one from the Alexandria database"}, "ground_state": {"method": "r²SCAN", "program": "dft", "energy_above_hull_meV_per_atom": 80, "magnetic_order": "none"}, "notes_on_the_results": {"notes": ["The conductivity would be 6% higher without four-phonon scattering, and 2% lower in the relaxation-time approximation.", "Our own correction for the longest sound waves, which phono3py's mesh samples poorly, gives 10% of the conductivity.", "By the fitted force constants, the lowest optical mode at Γ is 88 cm⁻¹, moving the atoms mostly along b, with 93% of its kinetic energy on Hf; and the lowest mode of the waves that double the cell, at q = (1/2, 0, 1/2), is 56 cm⁻¹, moving the atoms mostly along b, with 79% of its kinetic energy on Hf and 21% on S (15% on S2). A mode can be low because its atoms are heavy, so these shares needn't show which atom is held most loosely.", "A separate calculation of its harmonic spectrum, by frozen waves, found no imaginary mode at its own wavevectors.", "The remaining notes are on the crystal's structure and ground state.", "The crystal lies 80 meV per atom above another structure of this formula, one from the Materials Project in space group P-3m1."]}, "run_times": {"this_property": ["Drawing of randomly displaced supercells: 1 s on 4 vCPUs (AMD EPYC).", "r²SCAN single point, 230 runs: from 13 s (18 atoms, 18 k-points) to 37 s (30 atoms, 15 k-points) on 4 vCPUs (AMD EPYC), summing to 82 min.", "r²SCAN single point, 18 runs: from 8 s (30 atoms, 16 k-points) to 22 s (30 atoms, 36 k-points) on 16 vCPUs (AMD EPYC), summing to 3.5 min.", "r²SCAN DFPT permittivity and Born charges with their ground state (6 atoms, 120 k-points, further k-points of its own for the field's response): 14 s on 16 vCPUs (AMD EPYC).", "phono3py and FourPhonon, phonon Boltzmann transport with three-phonon scattering and randomly sampled four-phonon processes, after a fit of force constants to given forces (6 atoms, 1,989 three-phonon q-points): 4.6 min on 16 vCPUs (AMD EPYC).", "Together these used 7.7 vCPU-hours."]}}